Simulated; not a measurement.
{"formula": "Ba8Bi5Br", "space_group": "I-4", "property": "orbital make-up of the electronic states", "method": {"name": "r²SCAN+rVV10, with Löwdin's projections of the states", "program": "our DFT code", "known_error": "In our tests on 61 crystals, our DFT code and VASP agreed within 0.05 eV on a centre and 1 point on a share nine times in ten, but another choice of orbitals often changes a share by 10 to 60% of itself, and typically moves a centre by 0.1 eV, or by 0.3 for an early metal's d and 0.7 for a metal's p."}, "notes": ["Our DFT code projects the states on free atoms' orbitals, made orthogonal by Löwdin's method, and our own script averages over energy, so counts and shares are approximate.", "A shell's centre is the mean energy of the middle 80% of its filled states, over all its element's atoms, and its marks are the means around their 10% and 90% points. Its count includes its share of the bonds, so a formally empty shell has one too.", "Energies are from the valence-band top, and states are counted down to −17 eV. A shell may have gaps between its marks, so its centre is a mean and needn't be a level. Weight in a distant band can pull a mark far out, and the centre too.", "The shares of the highest filled and the lowest empty state are means over any states that are degenerate with them. Those within 0.3 eV can differ, since a flatter band nearby can outweigh that state.", "The rest of the states lies in shells that aren't named, such as most elements' outer s, or in no orbital, as between the atoms. Most metals' empty p shells aren't projected on, so their neighbours' counts and shares take in part of that weight.", "The empty d shell of Ba is projected on for the shares, and not for the counts.", "The d shell of Ba is wide enough to take in part of the neighbours' states, so its weight in the filled states can be too high.", "These states are calculated without spin–orbit coupling, which would split Ba 5p, Bi 6p and Br 4p, and could mix or swap the make-up of the band edges.", "The remaining notes are on the crystal's structure and ground state.", "The ground state's two gaps alone don't show whether spin–orbit coupling has inverted the bands.", "Without spin–orbit coupling, the gap in r²SCAN+rVV10 of a compound of Pb, Bi or Po can be far wider than the real one, as it is in PbTe and Bi₂Te₃.", "With spin–orbit coupling a gap in r²SCAN+rVV10 is usually too narrow, unless the bands are inverted, so it needn't be nearer the real one than the gap without."], "structure": {"cell": {"a": 10.544, "c": 10.59}, "sites": [["Ba", "8g", 0.073, 0.1749, 0.3015], ["Ba", "8g", 0.0738, 0.3171, 0.9357], ["Bi", "2a", 0, 0, 0], ["Bi", "8g", 0.1285, 0.2484, 0.6202], ["Br", "2c", 0, 0.5, 0.25]], "relaxed_in": "r²SCAN+rVV10", "starting_structure": "a calculated one from the Alexandria database"}, "values": {"filled_shells": {"Ba 5p": {"electrons_per_atom": 6.0, "centre_eV": -13.74, "lower_mark_eV": -14.1, "upper_mark_eV": -13.5}, "Bi 6s": {"electrons_per_atom": 1.8, "centre_eV": -9.47, "lower_mark_eV": -10.0, "upper_mark_eV": -9.3}, "Bi 6p": {"electrons_per_atom": 5.0, "centre_eV": -0.99, "lower_mark_eV": -1.8, "upper_mark_eV": -0.4}, "Br 4p": {"electrons_per_atom": 5.8, "centre_eV": -4.81, "lower_mark_eV": -4.8, "upper_mark_eV": -4.7}}, "shares_within_0.3_eV_of_the_valence_band_top_percent": {"Bi 6p": 71, "Ba 5d": 24, "the rest": 4}, "shares_within_0.3_eV_of_the_conduction_band_bottom_percent": {"Ba 5d": 86, "Bi 6p": 3, "Bi 6s": 1, "the rest": 10}, "shares_of_the_highest_filled_state_percent": {"Bi 6p": 76, "Ba 5d": 17, "Br 4p": 2, "the rest": 5}, "shares_of_the_lowest_empty_state_percent": {"Ba 5d": 71, "Bi 6s": 5, "Bi 6p": 1, "the rest": 24}}, "ground_state": {"method": "r²SCAN+rVV10", "program": "our DFT code", "energy_above_hull_meV_per_atom": 5, "magnetic_order": "none"}, "notes_on_the_results": {"notes": ["The highest energy at which Ba 5p holds most of the states is −13.46 eV, and the next band begins 3.60 eV above that."]}, "run_times": {"this_property": ["Our DFT code, r²SCAN+rVV10 single point with density of states, 2 runs (14 atoms, 4×4×4 k-mesh, 8×8×8 k-mesh for the density of states): 1.7 to 2.3 min each on 16 vCPUs (Intel Xeon).", "Of these, the runs added for the analysis of the shells (methods run: r²SCAN+rVV10) used 27 vCPU-minutes.", "Of these, the runs added for the analysis of the band edges (methods run: r²SCAN+rVV10) used 37 vCPU-minutes.", "A calculation may also rest on runs that weren't added for it."]}}